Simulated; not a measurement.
{"formula": "CaYBi", "space_group": "I4/mmm", "property": "magnetic moments under pressure", "method": {"name": "r²SCAN+rVV10, from cells of slightly less and more volume with the shape and atoms relaxed, at 0 K", "program": "dft", "known_error": "In our tests of r²SCAN on three strongly magnetic metals, the net moment's fall with pressure was within 12% of the measured one in two of them, but three times too small in YFe₂, and in 29 crystals whose d ln m/d ln V was 1 or more, another meta-GGA found no magnetic order in half, and typically differed by a factor of two in the rest."}, "notes": ["The values leave out spin–orbit coupling.", "The remaining notes are on the crystal's structure and ground state.", "r²SCAN+rVV10 can give a metal moments that are too large, or that the real one lacks, and can choose the wrong order."], "caution": "The crystal's structure or ground state is in some doubt; see the notes after the results.", "values": {"log_moment_slope_with_log_volume": 0.09, "hydrostatic_bulk_modulus_GPa": 41.7}, "structure": {"cell": {"a": 4.744, "c": 16.9}, "sites": [["Ca", "4e", 0, 0, 0.1729], ["Y", "4c", 0, 0.5, 0], ["Bi", "4e", 0, 0, 0.3646]], "relaxed_in": "r²SCAN+rVV10", "starting_structure": "a guess, made by putting other elements into a structure that a learned potential had relaxed, and scaling its cell"}, "ground_state": {"method": "r²SCAN+rVV10", "program": "dft", "energy_above_hull_meV_per_atom": 25, "magnetic_order": "ferromagnetic", "kind_of_order_is_decided_in_this_method": false}, "notes_on_the_results": {"notes": ["With 2% less and more volume (steps of 0.02 in ln V), and the shape and atoms relaxed, in the same magnetic order, the pressure changes by +0.86 and −0.80 GPa, which is a bulk modulus of 41.7 GPa. Each 1% of volume changes a by 0.39% and c by 0.21%.", "The integral of the spin density's size, which is 0.24 μB per atom, changes by +0.05% when squeezed and by +0.40% when stretched, so d ln m/d ln V is 0.09. The net moment changes by +0.002 and +0.001 μB per formula unit.", "The remaining notes are on the crystal's structure and ground state.", "The magnetic order is undecided, since the lowest states are too close to rank with confidence."]}, "run_times": {"this_property": ["r²SCAN+rVV10 relaxation in a fixed cell, 5 runs (6 atoms, 512 k-points, spin-polarised): from 13 s (2 steps) to 16 s (3 steps) on 16 vCPUs (AMD EPYC), summing to 74 s."]}}